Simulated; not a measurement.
{"step": "Co(CH3NC(CH3)NCH2)* → Co* + CH3NC(CH3)NCH2*", "face": "Co(0001)", "about": "Part of a network of reactions for the thermal atomic layer deposition of Co on itself. The slab was cut from the crystal at rev-vdW-DF2's lattice (a = 2.478, c = 4.003 Å), and is 6.0 Å thick, with its lowest 50% of atoms held. It's a magnet in rev-vdW-DF2, with up to 1.7 μB on an atom, and the learned potentials that proposed its structures take no spin. In rev-vdW-DF2's tests of this slab with Cl, CO and an adatom, a finer k-mesh than the energies' moved an energy of adsorption by up to 0.02 eV (1.2%), a wider cell (where the site was the same) by 0.01 eV (0.7%), and more held layers by 0.02 eV (0.9%), where the percentages are of those energies' mean size. r²SCAN+rVV10 makes the clean slab a stronger magnet than rev-vdW-DF2 does (1.80 μB an atom against 1.67), and can stand apart on it: counted from CH₄ and H₂, it puts a C atom 0.67 eV higher, against at most 0.13 on the pure metals without spin.", "method": "Plane-wave PAW DFT in our DFT code. rev-vdW-DF2 made the structures and vibrations, from starts that learned potentials proposed, and r²SCAN+rVV10, optB88-vdW and RPBE are single points on those structures. optB88-vdW is close kin to rev-vdW-DF2, so their agreement shows little, and RPBE has no dispersion, so it binds large fragments too weakly. A star marks what is adsorbed. Each fragment is alone in its cell on a clean face, where a film that grows is crowded and rough. Energies are electronic, with no zero-point energy unless they say so. The slab is Co64, with its lowest 32 atoms held, in a cell of 0.85 nm² by 22.5 Å, with a dipole correction. Its k-mesh is 2×2 shifted for structures and 3×3 shifted for energies, which are extrapolated from a Gaussian smearing of 0.2 eV. Each energy had a search for lower electronic states. rev-vdW-DF2's also tested for a magnet, and the other methods have spin only where it found one. Wavenumbers are with the slab held still, so by the reduced mass the stretch of a bond to one of its atoms is too low, by up to about half where that atom is much the lighter. Reactants and products are each at their lowest found, and apart, from runs that aren't among those timed here. Atoms count as bonded within 1.22 times the sum of their covalent radii plus 0.1 Å, and hollows of different stacking aren't told apart.", "search": "The learned potential PET-MAD began 32 scans, and refined the lowest, which it also tried at 24 other places. Another learned potential climbed from 32 copies of the lowest tops. DFT tried 3 of the lowest paths, and a lower one may exist. Moves between sites and conformers are taken to be faster than the step. One calculator jumped between all these structures, which is the likely cause of any warning on its trajectory's energy.", "known_errors": ["Against 15 barriers of small molecules on Ru, Rh, Ir and NiAl, derived from measurements (three are those of functionals that match molecular beams, one of them RPBE), the mean absolute error was 0.41 eV (46% of the mean size) in rev-vdW-DF2, 0.50 (55%) in r²SCAN+rVV10, 0.35 (39%) in optB88-vdW and 0.16 (18%) in RPBE. On average rev-vdW-DF2 put the 7 from the gas 0.56 eV (77%) too low, the 5 splittings on the surface 0.29 eV (31%) too low and the 3 recombinations 0.28 eV (22%) too high. In rev-vdW-DF2, 29 differences between them of over 0.2 eV (0.87 on average) were 58% off, and 86% had the right sign. So rev-vdW-DF2 missed our pass mark (0.2 eV and 25%, with differences under 50% off and 85% right in sign). RPBE met it. Trends between faces are barely tested. No measured case had a halogen, a precursor or a large ligand, or was on Mo or a silicide.", "In all 26 whole reactions that were checked against tabulated enthalpies (of metal halides, carbonyls and RuO₄), all four methods put the way from the gaseous precursor to the film too far uphill, by a mean 1.6 to 1.9 eV a molecule (47% to 57% of the mean size). Their spread doesn't show this error, and how it's shared among the steps is unknown.", "A random 162 steps were searched again on PET-MAD alone, about three times as hard and from another seed. In rev-vdW-DF2 its top was over 0.1 eV lower (about 14% of a typical barrier) in 24, and that much higher in 11. Only 10 of the lower ones were converged saddles that lead to the products, and those were at most 0.5 eV lower.", "As a test of the program alone, VASP made r²SCAN+rVV10 single points on the same structures for 1099 steps of smaller fragments without spin. Its barriers differed from our DFT code's by a mean 0.004 eV (0.6% of their mean size), and by at most 0.03."], "outcome": "The top is a saddle that was converged on DFT's forces, with a negative curvature along its mode. DFT relaxations from its two sides gave the structures before and after it. Those could stop at 0.05 eV/Å, so either may be a shelf and no true minimum.", "top_above_the_reactants_eV": {"rev-vdW-DF2": 0.54, "r²SCAN+rVV10": 0.68, "optB88-vdW": 0.51, "RPBE": 0.88, "range": "0.37 eV, 57% of their mean size (0.17 eV without RPBE)"}, "reaction_energy_eV": {"rev-vdW-DF2": 0.27, "r²SCAN+rVV10": 0.47, "optB88-vdW": 0.23, "RPBE": 0.51, "range": "0.28 eV, 76% of their mean size (0.24 eV without RPBE)", "signs": "agree"}, "rates": {"about": "By transition-state theory, at kT/h over the highest in free energy of the top and the two sides, with no tunnelling, diffusion or count of equivalent paths. Where two fragments meet, a constant is per site, and is to be multiplied by both coverages. The adsorbate's atoms vibrate harmonically on a rigid slab, with imaginary modes and those under 50 cm⁻¹ raised to that, which understates the entropy of what is loosely bound.", "°C": [200, 300, 400], "forward": {"rev-vdW-DF2_zero_point_change_to_the_top_eV": 0.02, "rev-vdW-DF2_prefactor_over_the_top_at_300_°C_per_s": "2.9e+12", "log10_rate_constant_per_s": {"rev-vdW-DF2": [6.5, 7.5, 8.2], "r²SCAN+rVV10": [5.0, 6.3, 7.2], "optB88-vdW": [6.9, 7.8, 8.5], "RPBE": [2.8, 4.5, 5.7], "range": [4.1, 3.3, 2.8], "range_without_RPBE": [1.9, 1.5, 1.3]}}, "backward": {"rev-vdW-DF2_zero_point_change_to_the_top_eV": -0.01, "rev-vdW-DF2_prefactor_over_the_top_at_300_°C_per_s": "2.7e+12", "log10_rate_constant_per_s": {"rev-vdW-DF2": [9.7, 10.1, 10.5], "r²SCAN+rVV10": [10.3, 10.7, 11.0], "optB88-vdW": [9.6, 10.1, 10.5], "RPBE": [8.5, 9.2, 9.7], "range": [1.8, 1.5, 1.3], "range_without_RPBE": [0.7, 0.6, 0.5]}}}, "in_rev-vdW-DF2": {"apart": {"Co(CH3NC(CH3)NCH2)*": "Co to 3 Co; C to 2 Co; N to 1 Co", "Co*": "Co to 3 Co", "CH3NC(CH3)NCH2*": "C to 1 Co; N to 2 Co; N to 1 Co"}, "along_the_path": {"before": {"eV_against_the_top_on_the_structures_mesh": -0.13, "parting_Co1–N11_Å": 2.0, "bonded": "Co to 3 Co; C to 1 Co; N to 1 Co (×2)"}, "top": {"eV_against_the_top_on_the_structures_mesh": 0.0, "parting_Co1–N11_Å": 2.59, "bonded": "Co to 4 Co; C to 1 Co; N to 2 Co; N to 1 Co"}, "after": {"eV_against_the_top_on_the_structures_mesh": -0.05, "parting_Co1–N11_Å": 3.22, "bonded": "Co to 3 Co; C to 1 Co; N to 2 Co; N to 1 Co"}}, "at_the_top": {"bonds_to_the_slab_Å": {"Co1–Co(s)": [2.18, 2.22, 2.4, 2.79], "C2–Co(s)": [1.99], "N5–Co(s)": [1.97, 2.11], "N11–Co(s)": [2.02]}, "own_bonds_Å": {"C2–N5": 1.45, "N5–C6": 1.36, "C6–C7": 1.5, "C6–N11": 1.33, "N11–C12": 1.47}, "bader_charge_e": -0.59, "bader_charges_e": {"Co1": 0.12, "C2": 0.14, "N5": -1.15, "C6": 0.97, "C7": 0.02, "N11": -1.13, "C12": 0.31}, "work_function_eV": {"clean": 5.21, "with_it": 3.6}, "d_band_centre_of_the_bonded_atoms_when_clean_eV": -1.39, "moment_of_the_cell_μB": {"clean": 106.89, "with_it": 107.83}, "largest_move_of_a_slab_atom_Å": 0.21, "wavenumbers_cm-1": "64i 55 62 94 115 126 146 160 185 208 241 263 288 372 481 512 532 604 619 804 928 989 998 1032 1076 1106 1118 1135 1336 1343 1370 1399 1412 1423 1429 1446 1458 2888 2890 2938 2942 2956 2984 3012 3052", "structure_Å": "Co1 0.00 0.00 1.64; C2 -3.23 -4.20 1.95; H3 -3.08 -5.15 2.49; H4 -4.00 -3.58 2.45; N5 -2.01 -3.48 1.67; C6 -1.05 -3.20 2.59; C7 -1.21 -3.70 4.00; H8 -0.68 -4.66 4.12; H9 -0.79 -2.99 4.72; H10 -2.27 -3.86 4.23; N11 0.03 -2.53 2.19; C12 1.20 -2.51 3.08; H13 1.98 -1.91 2.60; H14 0.97 -2.06 4.06; H15 1.60 -3.52 3.23; Co(s) 0.14 -2.38 0.18; Co(s) -1.30 -0.31 -0.08; Co(s) 0.05 1.83 0.09; Co(s) 1.41 -0.29 -0.05; Co(s) -3.74 -4.63 0.07; Co(s) -1.18 -4.56 0.06; Co(s) -2.41 -2.44 0.04"}}, "run_times": ["a search for a fragment's poses with the learned potential PET-MAD (79 atoms): 926 s on 16 vCPUs (Intel Xeon).", "a search for a step's saddles with the learned potential PET-MAD (79 atoms): 1,095 s on 16 vCPUs (AMD EPYC).", "rev-vdW-DF2 search for a saddle and its ends in our DFT code, with the learned potential PET-MAD choosing the steps (79 atoms): 1,219 s on 16 vCPUs (AMD EPYC).", "rev-vdW-DF2 relaxation of a slab in our DFT code (64 atoms): 82 s on 16 vCPUs (Intel Xeon).", "rev-vdW-DF2 single point on a slab in our DFT code, with a search for lower electronic states, 3 runs (64 to 79 atoms): 138 to 294 s each on 16 vCPUs (Intel Xeon).", "r²SCAN+rVV10 single point on a slab in our DFT code, with a search for lower electronic states, 2 runs (64 to 79 atoms): 241 to 674 s each on 16 vCPUs (AMD EPYC, Intel Xeon).", "optB88-vdW single point on a slab in our DFT code, with a search for lower electronic states, 2 runs (64 to 79 atoms): 264 to 277 s each on 16 vCPUs (AMD EPYC, Intel Xeon).", "RPBE single point on a slab in our DFT code, with a search for lower electronic states, 2 runs (64 to 79 atoms): 124 to 152 s each on 16 vCPUs (AMD EPYC).", "searches for saddles and their ends with a learned potential, and not DFT (79 atoms): 21 s on one shared H100.", "rev-vdW-DF2 force constants of an adsorbate by finite differences in our DFT code, 3 runs (79 atoms): 556 to 1,336 s each on 16 vCPUs (AMD EPYC, Intel Xeon)."]}